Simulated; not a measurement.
{"formula": "Ca2LaCu6", "space_group": "P6/mmm", "property": "electric field gradients and quadrupole couplings", "method": {"name": "r²SCAN", "program": "dft", "known_error": "In our tests on 74 crystals, 83 quadrupole couplings of various elements lay typically 10% from the measured ones, and within 25% four times in five, though small ones can be far off."}, "notes": ["The gradients are for atoms at rest. Vzz is the tensor's principal value of largest size. A coupling is the size of eQVzz/h, for the isotope's tabulated quadrupole moment Q (Stone, IAEA, INDC(NDS)-0833, 2021)."], "caution": "Some of these results are doubtful; see the notes after them.", "structure": {"cell": {"a": 7.253, "c": 3.936}, "sites": [["Ca", "2c", "1/3", "2/3", 0], ["La", "1a", 0, 0, 0], ["Cu", "6k", 0.3343, 0, 0.5]], "relaxed_in": "r²SCAN", "starting_structure": "a calculated one from the Alexandria database"}, "values": {"sites": {"Ca": {"Vzz_1e21_V_per_m2": -0.71, "asymmetry": 0.0, "isotope": "43Ca", "quadrupole_coupling_size_MHz": 0.698, "highest_NQR_line_MHz": 0.15}, "La": {"Vzz_1e21_V_per_m2": -6.33, "asymmetry": 0.0, "isotope": "139La", "quadrupole_coupling_size_MHz": 31.5, "highest_NQR_line_MHz": 6.76}, "Cu": {"Vzz_1e21_V_per_m2": 4.45, "asymmetry": 0.33, "Vzz_axis": "along c", "isotope": "63Cu", "quadrupole_coupling_size_MHz": 23.7, "highest_NQR_line_MHz": 12.0}}}, "ground_state": {"method": "r²SCAN", "program": "dft", "energy_above_hull_meV_per_atom": 30, "magnetic_order": "none"}, "notes_on_the_results": {"notes": ["By Löwdin's projections, Cu's d orbitals hold 9.78 electrons, and dxy + dx²−y² − (dxz + dyz)/2 − dz² is −0.01, with z along the axis of Vzz. These counts move charge from anions to cations, so they compare only between sites with like neighbours, and to about 0.03 electron. A positive imbalance makes Vzz more positive, but uneven p orbitals, which aren't counted, often outweigh it.", "At Ca and La, a coarser mesh of k-points may change the gradient by up to a quarter, or by 0.04 × 10²¹ V/m² where it is small."]}, "run_times": {"this_property": ["r²SCAN single point with electric field gradients (9 atoms, 3,024 k-points): 25 s on 16 vCPUs (Intel Xeon).", "r²SCAN single point with electric field gradients (9 atoms, 1,296 k-points): 35 s on 4 vCPUs (AMD EPYC).", "r²SCAN single point (9 atoms, 637 k-points): 28 s on 4 vCPUs (AMD EPYC).", "Together these used 11 vCPU-minutes."]}}